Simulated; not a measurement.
{"formula": "La4NiGa", "space_group": "C2/c", "property": "electric field gradients and quadrupole couplings", "method": {"name": "r²SCAN", "program": "our DFT code", "known_error": "In our tests on 74 crystals, 83 quadrupole couplings of various elements lay typically 10% from the measured ones, and within 25% four times in five, though small ones can be far off."}, "notes": ["The gradients are for atoms at rest. Vzz is the tensor's principal value of largest size. A coupling is the size of eQVzz/h, for the isotope's tabulated quadrupole moment Q (Stone, IAEA, INDC(NDS)-0833, 2021). A site's number counts its element's sites in the structure's order.", "The gradient at Ni is less sure than the known error says. In our repeats of gradients over 0.3 × 10²¹ V/m² that passed our other checks, our DFT code's and VASP's sizes differed by over a quarter at 17 of 48 sites of Ni and 12 of 44 of Ir, against 4% of all others."], "caution": "Some of these results are doubtful; see the notes after them.", "values": {"sites": {"La1": {"Vzz_1e21_V_per_m2": -11.1, "asymmetry": 0.5, "isotope": "139La", "quadrupole_coupling_size_MHz": 55.5, "highest_NQR_line_MHz": 11.6}, "La2": {"Vzz_1e21_V_per_m2": -4.98, "asymmetry": 0.77, "isotope": "139La", "quadrupole_coupling_size_MHz": 24.8, "highest_NQR_line_MHz": 4.97}, "Ni": {"Vzz_1e21_V_per_m2": 9.0, "asymmetry": 0.65, "isotope": "61Ni", "quadrupole_coupling_size_MHz": 35.3, "highest_NQR_line_MHz": 18.8}, "Ga": {"Vzz_1e21_V_per_m2": 5.13, "asymmetry": 0.25, "Vzz_axis": "at 65° to its shortest bond (to La)", "isotope": "69Ga", "quadrupole_coupling_size_MHz": 21.2, "highest_NQR_line_MHz": 10.7}}}, "structure": {"cell": {"a": 8.98, "b": 14.266, "c": 6.395, "beta": 120.64}, "sites": [["La", "8f", 0.1223, 0.1916, 0.0836], ["La", "8f", 0.2282, 0.4348, 0.3253], ["Ni", "4e", 0, 0.0079, 0.25], ["Ga", "4e", 0, 0.621, 0.25]], "relaxed_in": "r²SCAN", "starting_structure": "a guess, made by putting other elements into a known structure and scaling its cell"}, "ground_state": {"method": "r²SCAN", "program": "our DFT code", "energy_above_hull_meV_per_atom": 47, "magnetic_order": "none"}, "notes_on_the_results": {"notes": ["By Löwdin's projections, Ga's p orbital along the axis of Vzz holds 0.78 electrons, and the two across it 0.79 each on average. These counts move charge from anions to cations, so they compare only between sites with like neighbours, and to about 0.03 electron. In our tests an imbalance of under 0.2 electron followed the gradient poorly.", "At La1, La2 and Ni, a coarser mesh of k-points may change the gradient by up to a quarter, or by 0.04 × 10²¹ V/m² where it is small."]}, "run_times": {"this_property": ["Our DFT code, r²SCAN single point with electric field gradients, 2 runs (12 atoms): 20 s (540 k-points) and 39 s (288 k-points) on 16 vCPUs.", "Our DFT code, r²SCAN single point (12 atoms, 288 k-points): 19 s on 16 vCPUs (AMD EPYC).", "Together these used 21 vCPU-minutes."]}}